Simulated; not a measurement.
{"formula": "Sc6PS2", "space_group": "C2/m", "property": "magnetic ground state among collinear orders", "method": {"name": "r²SCAN", "program": "dft", "known_error": "On metals with no moment on V to Ni or in an f shell in our tests, it told rightly whether a magnet has a net moment or is an antiferromagnet in 4 of 7, gave moments to 7 of 18 that have no magnetic order, and made weak magnets' moments several times too large. Its competing phases and elements may have used any of our builds. Put on one zero, their energies agreed within 0.13 meV per atom in nine of ten, but about one magnetic run in fifty ended in another state."}, "notes": ["The moments are spins alone, and a site's is that within a sphere whose radius is about 0.4 of its atom's shortest bond.", "A label such as Sc1 counts that element's sites, in the structure's order.", "r²SCAN can give a metal moments that are too large, or that the real one lacks, and can choose the wrong order."], "caution": "Some of these results are doubtful; see the notes after them.", "values": {"magnetic_order": "antiferromagnetic", "kind_of_order_is_decided_in_this_method": true, "net_moment_μB_per_formula_unit": 0.0, "site_moments_μB": {"Sc1": [0.16, -0.16], "Sc2": [0.14, -0.14], "Sc3": [0.14, -0.14]}, "list_of_orders": [{"order": "spins opposed in none of the Sc1–Sc1 pairs at 3.35 Å, none of the Sc2–Sc3 pairs at 3.38 Å, none of the Sc3–Sc3 pairs at 3.42 Å, all at 3.68 Å, all of the Sc2–Sc2 pairs at 3.70 Å, all of the Sc2–Sc3 pairs at 5.13 Å and all of the Sc1–Sc2 pairs at 5.16 Å", "energy_meV_per_magnetic_atom": -14.8}, {"order": "the ground state's order (spins opposed in all of the Sc1–Sc1 pairs at 3.35 Å, all of the Sc2–Sc3 pairs at 3.38 Å, all of the Sc3–Sc3 pairs at 3.42 Å, all at 3.68 Å, all of the Sc2–Sc2 pairs at 3.70 Å, all of the Sc2–Sc3 pairs at 5.13 Å and all of the Sc1–Sc2 pairs at 5.16 Å)", "energy_meV_per_magnetic_atom": -14.0}, {"order": "spins opposed in none of the Sc1–Sc1 pairs at 3.35 Å, all of the Sc3–Sc3 pairs at 3.42 Å and all at 3.68 Å", "energy_meV_per_magnetic_atom": -12.1}, {"order": "parallel spins", "energy_meV_per_magnetic_atom": 0}]}, "structure": {"cell": {"a": 13.088, "b": 3.565, "c": 8.45, "beta": 104.98}, "sites": [["Sc", "4i", 0.0223, 0, 0.3109], ["Sc", "4i", 0.3115, 0, 0.3559], ["Sc", "4i", 0.3567, 0, 0.9768], ["P", "2a", 0, 0, 0], ["S", "4i", 0.3324, 0, 0.6646]], "relaxed_in": "r²SCAN", "starting_structure": "a calculated one from the Alexandria database"}, "ground_state": {"method": "r²SCAN", "program": "dft", "energy_above_hull_meV_per_atom": 73}, "notes_on_the_results": {"notes": ["By their coarse meshes of k-points, the list's energies can be several meV off.", "Spins are opposed in all of the Sc1–Sc2 pairs at 3.39 Å and in all of the Sc1–Sc1 pairs at 3.39 Å. The spins form alternating (101) layers, 1.0 to 2.1 Å apart. The pairs that S bridges at over 140° are Sc–S–Sc at 5.14 Å (179°), all opposed.", "This is the lowest state found from 13 collinear starts. The list's distances and energies, per Sc, are from rougher runs with fewer k-points, on the structure relaxed from parallel spins. With the two compared states relaxed and with the full k-points, this state lies 14.5 meV per Sc below parallel spins. The order that is lowest in the list has no final run to set against this one, so the pattern of the opposed spins is in doubt. The list leaves out further states, from −3.7 up."]}}